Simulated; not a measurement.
{"formula": "CaIn2O4", "space_group": "Fd-3m", "property": "surface energy and band edges", "of": {"face": "(1 1 0)", "terminations": ["CaInO2, with O at 1.46 Å beneath it as cut", "O, with In at 0.18 Å beneath it as cut"]}, "method": {"name": "r²SCAN on a slab", "program": "dft"}, "notes": ["The cut breaks 13.1 In–O (2.20 Å) and 3.3 Ca–O (2.23 Å) bonds per nm², for the two new faces together.", "The slab's two sides differ, so its energy and stress are their means, and any pair of numbers is in the order of the terminations.", "The slab is bare and stoichiometric. A learned potential (PET-OMat) chose its cut.", "The remaining notes are on the crystal's structure and ground state.", "The gap in r²SCAN is typically 20 to 30% too narrow, by our tests."], "caution": "Some of these results are doubtful; see the notes after them.", "values": {"mean_surface_energy_J_per_m2": null, "ionisation_energy_eV": null, "electron_affinity_eV": null}, "structure": {"origin_choice": 2, "cell": {"a": 9.28}, "sites": [["Ca", "8a", 0.125, 0.125, 0.125], ["In", "16d", 0.5, 0.5, 0.5], ["O", "32e", 0.264, 0.264, 0.264]], "relaxed_in": "r²SCAN", "starting_structure": "a calculated one from the Materials Project", "slab": {"atoms": 84, "thickness_A": 19.7, "surface_cell": {"a": 6.56, "b": 9.28, "gamma": 90.0}}}, "ground_state": {"method": "r²SCAN", "program": "dft", "energy_above_hull_meV_per_atom": 16, "magnetic_order": "none"}, "notes_on_the_results": {"notes": ["As cut, the slab has an electric field inside, from a polar cut or from charge that passes between its sides, and it wasn't relaxed. Another termination of this face needn't have one. Such a field tilts a slab's levels, and makes its energy depend on its thickness. So its figures are unreliable, and none is given as a value.", "The remaining notes are on the crystal's structure and ground state.", "The crystal lies 16 meV per atom above another structure of this formula, one built by analogy with a form of SrIn₂O₄, in space group Pnma."], "on_the_method": {"known_error": "None applies, since it gives no value."}}, "run_times": {"this_property": ["The learned potential PET-OMat, first guess at the structure, which DFT may not use (14 atoms): 10 s on 4 vCPUs (Intel Xeon).", "The learned potential PET-OMat, screening and relaxations of candidate slabs, 4 runs (at most 128 atoms): from 76 s (1 face) to 11 min (7 faces) on 16 vCPUs (AMD EPYC), summing to 22 min.", "r²SCAN single point, 18 runs: from 16 s (84 atoms, 2 k-points, cell with vacuum) to 6.4 min (112 atoms, 30 k-points, cell with vacuum) on 16 vCPUs (AMD EPYC), summing to 37 min.", "r²SCAN single point, 5 runs (14 atoms): from 10 s (72 k-points) to 2.5 min (1,080 k-points) on 4 vCPUs (AMD EPYC), summing to 5.5 min.", "r²SCAN single point, 2 runs (28 atoms): 12 s (54 k-points) and 13 s (48 k-points) on 4 vCPUs.", "r²SCAN single point (84 atoms, 8 k-points, cell with vacuum): 4 s on one H100 GPU.", "r²SCAN single point, 3 runs: from 55 s (112 atoms, 9 k-points, cell with vacuum) to 59 s (28 atoms, 117 k-points) on 16 vCPUs, summing to 2.8 min.", "r²SCAN relaxation in a fixed cell, 2 runs (cell with vacuum): 61 s (84 atoms, 6 k-points, 4 steps) and 2.1 min (112 atoms, 4 k-points, 6 steps) on 16 vCPUs.", "r²SCAN relaxation in a fixed cell (84 atoms, 4 k-points, cell with vacuum, 5 steps): 98 s on 4 vCPUs (AMD EPYC 9R45).", "r²SCAN relaxation in a fixed cell, 3 runs (cell with vacuum): from 84 s (140 atoms, 4 k-points, 5 steps) to 2.7 min (168 atoms, 4 k-points, 6 steps) on 16 vCPUs (AMD EPYC), summing to 6.1 min.", "r²SCAN single point with band energies, 3 runs (cell with vacuum): from 3.9 min (140 atoms, 9 k-points, bands at 12 k-points) to 5.9 min (168 atoms, 9 k-points, bands at 14 k-points) on 16 vCPUs (AMD EPYC), summing to 15 min.", "r²SCAN single point with band energies (14 atoms, 4×4×4 k-mesh, bands at 1 k-point): 8 s on 4 vCPUs (AMD EPYC).", "HSE06 single point with band energies (14 atoms, 4×4×4 k-mesh, bands at 1 k-point): 23 s on 16 vCPUs (Intel Xeon).", "HSE06 single point, 3 runs (cell with vacuum): from 82 s (84 atoms, 2 k-points) to 6.6 min (112 atoms, 4 k-points) on 16 vCPUs (AMD EPYC), summing to 10 min.", "Together these used 26 vCPU-hours and 4 s of an H100.", "These runs were for 8 cuts of its faces together."]}}